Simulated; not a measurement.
{"formula": "V2FeNi", "space_group": "P4/mmm", "property": "relaxed structure and formation energy", "method": {"name": "r²SCAN", "program": "dft", "known_error": "On magnetic metals in our tests, it missed measured formation enthalpies by 0.08 eV per atom and volumes by 2% on average. Its competing phases and elements may have used any of our builds. Put on one zero, their energies agreed within 0.13 meV per atom in nine of ten, but about one magnetic run in fifty ended in another state."}, "notes": ["A learned potential took the relaxation's first steps, and DFT finished it. No distortion of lower symmetry was looked for, except any that an order of spins or orbitals brings, so the crystal may be unstable against one.", "The hull is built from a list of measured and predicted phases of these elements, in the same method. Most of those were relaxed by a learned potential and then loosely by DFT, which in a few left the potential's cell as it was.", "In our tests the cohesive energies of 22 transition metals missed by 0.4 eV per atom on average, and a compound carries its elements' errors in proportion.", "The states at the Fermi level are averaged over about 0.1 eV.", "The formation energy is relative to bcc V, ferromagnetic bcc Fe and ferromagnetic fcc Ni.", "Our list of phases has no other structure of this formula, so none was compared.", "r²SCAN puts the magnetic metals Cr, Fe and Co too low in energy beside many of their compounds, so one that has been made can seem unstable, most of all where that element is among its competing phases. In our tests, the formation energies of CoSb, Co₂P, Zr₂Co, HfCo₂, FeGe, FeSi and Cr₃Si lay about 0.1 to 0.2 eV per atom above measured ones, but those of Pt's alloys with Cr or Fe (CrPt₃, FePt, FePt₃ and Fe₃Pt) lay about as far below.", "r²SCAN can give a metal moments that are too large, or that the real one lacks, and can choose the wrong order."], "caution": "Some of these results are doubtful; see the notes after them.", "values": {"formation_energy_eV_per_atom": -0.049, "energy_above_hull_meV_per_atom": 119, "cohesive_energy_eV_per_atom": 4.71, "band_gap_eV": 0.0, "states_at_fermi_level_per_eV_per_atom": 1.01, "unenhanced_sommerfeld_coefficient_mJ_per_K2_per_mol_of_atoms": 2.38, "density_g_per_cm3": 7.21, "volume_Å3_per_atom": 12.46, "magnetic_order": "ferrimagnetic", "kind_of_order_is_decided_in_this_method": true, "net_moment_μB_per_formula_unit": 1.69, "dimensions_of_bonding": 3, "is_polar": false, "nearest_neighbours_Å": {"V–Fe": 2.53, "V–Ni": 2.53}, "neighbours": {"V": "4 Fe at 2.53 Å, 4 Ni at 2.53 Å and 6 V (4 at 2.87 and 2 at 3.02 Å)", "Fe": "8 V at 2.53 Å and 4 Ni at 2.87 Å", "Ni": "8 V at 2.53 Å and 4 Fe at 2.87 Å"}, "shortest_distances_of_other_pairs_Å": {"Fe–Fe": 3.02, "Ni–Ni": 3.02}, "lowest_mixture_of_other_formulas": [{"formula": "V3Ni2", "space_group": "P2/m", "share_of_atoms": 0.625, "formation_energy_eV_per_atom": -0.192, "structure_is_from": "the Materials Project"}, {"formula": "VFe2", "space_group": "I4/mmm", "share_of_atoms": 0.375, "formation_energy_eV_per_atom": -0.127, "structure_is_by_analogy": true}], "energy_above_that_mixture_meV_per_atom": 119}, "structure": {"cell": {"a": 4.065, "c": 3.017}, "sites": [["V", "2e", 0, 0.5, 0.5], ["Fe", "1a", 0, 0, 0], ["Ni", "1c", 0.5, 0.5, 0]], "relaxed_in": "r²SCAN", "before_relaxation": {"source": "a calculated one from the Alexandria database", "space_group": "P4/mmm", "cell": {"a": 3.691, "c": 3.481}, "sites": [["V", "2e", 0, 0.5, 0.5], ["Fe", "1a", 0, 0, 0], ["Ni", "1c", 0.5, 0.5, 0]]}}, "notes_on_the_results": {"notes": ["The crystal's relaxation moved far from the starting structure."]}, "run_times": {"relaxation_and_ground_state": ["The learned potential PET-OMat, first guess at the structure, which DFT may not use (4 atoms): 9 s on 4 vCPUs (AMD EPYC).", "r²SCAN single point, 5 runs (spin-polarised): from 33 s (8 atoms, 288 k-points, light settings) to 90 s (4 atoms, 768 k-points, light settings) on 4 vCPUs (Intel Xeon), summing to 4.3 min.", "r²SCAN relaxation, 2 runs (4 atoms, 784 k-points, spin-polarised): 14 s (3 steps) and 25 s (10 steps) on 4 vCPUs (Intel Xeon).", "r²SCAN relaxation, 4 runs (spin-polarised): from 12 s (8 atoms, 384 k-points, 4 steps) to 64 s (8 atoms, 8×8×8 k-mesh, 19 steps) on 16 vCPUs (Intel Xeon), summing to 2.4 min.", "r²SCAN single point, 19 runs (light settings): from 5 s (4 atoms, 576 k-points) to 67 s (8 atoms, 320 k-points, spin-polarised) on 4 vCPUs (Intel Xeon), summing to 6.0 min.", "r²SCAN single point (8 atoms, 10×10×10 k-mesh, spin-polarised): 52 s on 16 vCPUs (Intel Xeon).", "r²SCAN single point with band energies (4 atoms, 4,312 k-points, bands at 373 k-points, spin-polarised): 17 s on 16 vCPUs (Intel Xeon).", "Together these used 1.7 vCPU-hours."]}}